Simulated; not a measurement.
{"formula": "C12H14Cl2N2OSZn", "space_group": "P-1", "property": "Bader charges", "method": {"name": "r²SCAN+rVV10, with Bader's analysis of the density", "program": "our DFT code", "known_error": "In our tests on over 100 crystals, our DFT code's and VASP's mean charges of an element differed by 0.01 e in the median, and by about 0.3 e at most, in perchlorates, where our DFT code's match a calculation with all the electrons."}, "notes": ["Sites are numbered by element in the order of the structure's list, and are given only where an element's atoms differ by 0.05 e or more.", "A Bader charge is not an oxidation state: in a salt it's usually smaller, and in an alloy it also counts how the atoms share the space.", "Our own script averages the atoms' charges, and gives any maximum of the density on a bond between two like atoms of a non-metal or metalloid to those atoms.", "The remaining notes are on the crystal's structure and ground state.", "In a crystal of molecules, the gap in r²SCAN+rVV10 was typically 35 to 45% narrower than by G₀W₀ in our tests."], "structure": {"cell": {"a": 7.724, "b": 9.402, "c": 9.803, "alpha": 84.29, "beta": 87.11, "gamma": 84.91}, "sites": [["N", "2i", 0.1111, 0.1927, 0.451], ["N", "2i", 0.3248, 0.0061, 0.3311], ["H", "2i", 0.0195, 0.8382, 0.1646], ["H", "2i", 0.0306, 0.6122, 0.5687], ["H", "2i", 0.1225, 0.6194, 0.3194], ["H", "2i", 0.1664, 0.9688, 0.738], ["H", "2i", 0.1491, 0.4318, 0.825], ["H", "2i", 0.2517, 0.8454, 0.9986], ["H", "2i", 0.2985, 0.4301, 0.9572], ["H", "2i", 0.317, 0.8128, 0.639], ["H", "2i", 0.3482, 0.6756, 0.0714], ["H", "2i", 0.3435, 0.5266, 0.7925], ["H", "2i", 0.405, 0.7388, 0.8981], ["H", "2i", 0.4079, 0.2799, 0.7382], ["H", "2i", 0.4599, 0.952, 0.1549], ["H", "2i", 0.4818, 0.351, 0.488], ["Zn", "2i", 0.1945, 0.1988, 0.24], ["C", "2i", 0.0112, 0.2981, 0.5039], ["C", "2i", 0.016, 0.172, 0.7269], ["C", "2i", 0.0393, 0.707, 0.358], ["C", "2i", 0.122, 0.0629, 0.6724], ["C", "2i", 0.1685, 0.0772, 0.533], ["C", "2i", 0.2427, 0.4932, 0.868], ["C", "2i", 0.2852, 0.9704, 0.4647], ["C", "2i", 0.3014, 0.7369, 0.978], ["C", "2i", 0.3527, 0.8416, 0.5323], ["C", "2i", 0.4321, 0.9172, 0.2619], ["C", "2i", 0.4633, 0.7487, 0.4598], ["C", "2i", 0.5043, 0.7872, 0.3225], ["O", "2i", 0.0683, 0.7361, 0.7906], ["S", "2i", 0.1237, 0.6493, 0.9244], ["Cl", "2i", 0.2405, 0.13, 0.0198], ["Cl", "2i", 0.3239, 0.41, 0.2366]], "relaxed_in": "r²SCAN+rVV10", "starting_structure": "a measured one from the Crystallography Open Database"}, "values": {"mean_charges_e": {"N": -1.34, "H": 0.1, "Zn": 1.26, "C": 0.13, "O": -1.33, "S": 1.24, "Cl": -0.72}, "charges_of_unlike_sites_e": {"H1": 0.1, "H2": 0.09, "H3": 0.11, "H4": 0.11, "H5": 0.07, "H6": 0.1, "H7": 0.12, "H8": 0.1, "H9": 0.09, "H10": 0.08, "H11": 0.1, "H12": 0.08, "H13": 0.13, "H14": 0.1, "C1": 0.55, "C2": -0.02, "C3": -0.04, "C4": -0.01, "C5": 0.53, "C6": -0.22, "C7": 0.53, "C8": -0.22, "C9": -0.01, "C10": 0.53, "C11": -0.02, "C12": -0.02}, "mean_basin_volumes_Å3": {"N": 12.8, "H": 6.2, "Zn": 10.9, "C": 10.3, "O": 15.3, "S": 16.0, "Cl": 33.4}}, "ground_state": {"method": "r²SCAN+rVV10", "program": "our DFT code", "energy_above_hull_meV_per_atom": 222, "magnetic_order": "none"}, "notes_on_the_results": {"notes": ["The remaining notes are on the crystal's structure and ground state.", "Its volume ends 6% smaller than in the measured structure from which it began. The calculation leaves out thermal and zero-point expansion."]}, "run_times": {"this_property": ["Our DFT code, r²SCAN+rVV10 single point with Bader charges (66 atoms, 60 k-points): 32 s on 16 vCPUs (AMD EPYC)."]}}